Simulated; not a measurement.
{"formula": "K3PaNb2O9", "space_group": "P-3m1", "property": "Bader charges", "method": {"name": "r²SCAN, with Bader's analysis of the density", "program": "our DFT code", "known_error": "In our tests on over 100 crystals, our DFT code's and VASP's mean charges of an element differed by 0.01 e in the median, and by about 0.3 e at most, in perchlorates, where our DFT code's match a calculation with all the electrons."}, "notes": ["A Bader charge is not an oxidation state: in a salt it's usually smaller, and in an alloy it also counts how the atoms share the space.", "Our own script averages the atoms' charges, and gives any maximum of the density on a bond between two like atoms of a non-metal or metalloid to those atoms.", "The values leave out spin–orbit coupling.", "The remaining notes are on the crystal's structure and ground state.", "Few compounds of Pa have been made, so a missing competing phase is likelier than usual.", "Where empty 5f levels set the gap, that in r²SCAN can be far narrower than a hybrid functional's, and we haven't tested it against measurement."], "structure": {"cell": {"a": 5.813, "c": 7.146}, "sites": [["K", "1a", 0, 0, 0], ["K", "2d", "1/3", "2/3", 0.3293], ["Pa", "1b", 0, 0, 0.5], ["Nb", "2d", "1/3", "2/3", 0.8439], ["O", "3e", 0.5, 0, 0], ["O", "6i", 0.1743, 0.8257, 0.6789]], "relaxed_in": "r²SCAN", "starting_structure": "a calculated one from the Alexandria database"}, "values": {"mean_charges_e": {"K": 0.84, "Pa": 2.96, "Nb": 2.89, "O": -1.25}, "mean_basin_volumes_Å3": {"K": 16.7, "Pa": 15.3, "Nb": 9.0, "O": 14.0}}, "ground_state": {"method": "r²SCAN", "program": "our DFT code", "energy_above_hull_meV_per_atom": 18, "magnetic_order": "none"}, "run_times": {"this_property": ["Our DFT code, r²SCAN single point with Bader charges (15 atoms, 243 k-points): 22 s on 4 vCPUs (Intel Xeon)."]}}